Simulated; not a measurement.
{"formula": "Cs2TlIn3F12", "space_group": "R-3m", "property": "refractive index and optical absorption", "method": {"name": "r²SCAN by independent particles, moved to HSE06's gap, without excitons, local fields, phonons or spin–orbit coupling", "program": "dft", "known_error": "In our tests on 54 crystals with direct gaps over 1.2 eV, it missed the refractive index measured below the gap by 3% on average, while Abbe numbers were about a quarter too high, and absorption near the edge was often only half the measured."}, "notes": ["If p, d or f levels of Tl form a band edge, spin–orbit coupling mixes them, which can shrink the spread between polarisations.", "The onsets rest on HSE06's gap, which is too narrow in such halides, and leave out excitons, which lower a real edge and so take back part of that error. In our tests on five, that gap lay from 1.5 eV under the measured edge of absorption to 0.3 above it.", "In our tests on five halides of Tl or Pb, HSE06's gap with the coupling was 0.4 to 1.0 eV narrower than the measured one.", "Coordinates of k are in the reciprocal axes of the conventional cell.", "The remaining notes are on the crystal's structure and ground state.", "Without spin–orbit coupling, the gap in r²SCAN of a halide of Tl or Pb is typically about 10% too narrow."], "structure": {"cell": {"a": 7.994, "c": 18.964}, "sites": [["Cs", "6c", 0, 0, 0.3829], ["Tl", "3a", 0, 0, 0], ["In", "9d", 0.5, 0, 0.5], ["F", "18h", 0.1287, 0.8713, 0.1527], ["F", "18h", 0.1476, 0.8524, 0.7279]], "relaxed_in": "r²SCAN", "starting_structure": "a calculated one from the Alexandria database"}, "values": {"refractive_index_at_long_wavelengths": 1.52, "electronic_permittivity": 2.32, "refractive_index_at_589_nm": 1.54, "refractive_index_at_589_nm_by_polarisation": {"across c": 1.53, "along c": 1.56}, "birefringence_at_long_wavelengths": 0.027, "birefringence_at_589_nm": 0.031, "abbe_number": 49, "onset_of_direct_absorption_at_1_per_μm_eV": 5.31, "onset_above_band_gap_eV": 0.07, "onset_of_direct_absorption_at_10_per_μm_eV": 5.58, "direct_absorption_at_589_nm_per_μm": 0, "efficiency_of_an_ideal_solar_cell_0.5_μm_thick_by_direct_absorption_percent": 0.0}, "ground_state": {"method": "r²SCAN", "program": "dft", "energy_above_hull_meV_per_atom": 15, "magnetic_order": "none"}, "notes_on_the_results": {"notes": ["Every transition is moved up by 0.81 eV, which makes the least direct gap 5.31 eV, as in HSE06. The band gap in HSE06 is 5.24 eV, and without phonons nothing is absorbed between the two.", "The transition across r²SCAN's least direct gap, at the zone-boundary point k = (0, 0, 1.5), is allowed: its Kane energy 2|p|²/m is 1.11 eV, as a mean over polarisations (0.00 across c and 3.3 along c).", "Some polarisation reaches 1 per μm at 5.31 eV, and at 5.45 eV all of them do, a spread of 0.14 eV. By axis, it is first reached at 5.45 eV across c and 5.31 eV along c.", "Up to 12 eV, the mean ε₂, smoothed by 0.1 eV, has 5 peaks, of which the lowest in energy and the most prominent are 0.63 at 5.7 eV, 1.7 at 7.6 eV, 1.9 at 8.2 eV and 1.5 at 9.7 eV."]}, "run_times": {"this_property": ["HSE06 single point with band energies (18 atoms, 16 k-points, bands at 3 k-points): 23 s on 16 vCPUs (Intel Xeon).", "r²SCAN single point with independent-particle optics (18 atoms, 4×4×4 k-mesh, 145 bands, k·p interpolation between the k-points): 78 s on 4 vCPUs (Intel Xeon).", "r²SCAN single point with independent-particle optics (18 atoms, 4×4×4 k-mesh, 1 k-point for the optics, 37 empty bands): 26 s on 4 vCPUs (Intel Xeon).", "Together these used 13 vCPU-minutes."]}}